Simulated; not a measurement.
{"formula": "CsIn2PuBr6", "space_group": "P1", "property": "relaxed structure and formation energy", "method": {"name": "r²SCAN+rVV10", "program": "dft", "known_error": "On compounds of Pa to Cm in our tests, with or without rVV10, it missed over 50 measured formation enthalpies by 0.07 to 0.08 eV per atom and 147 volumes by 2.2% on average."}, "notes": ["A learned potential took the relaxation's first steps, and DFT finished it. No distortion of lower symmetry was looked for, except any that an order of spins or orbitals brings, so the crystal may be unstable against one.", "The values with spin–orbit coupling rest on a further run, with no atom moved and the spins started along c. All the others leave it out. With Pa to Cm we haven't tested the coupling's effect on the formation energy against measurement, and it can differ much between functionals and between programs.", "The hull is built from a list of measured and predicted phases of these elements, in the same method. Most of those were relaxed by a learned potential and then loosely by DFT, which in a few left the potential's cell as it was.", "In our tests the cohesive energies of Th to Cm missed by up to 1 eV per atom.", "The density takes Pu's mass number as 244.", "A label such as In1 counts that element's sites, in the structure's order.", "The formation energy is relative to bcc Cs, fcc In, distorted δ-Pu (not its usual form, antiferromagnetic in r²SCAN+rVV10, unlike the real metal) and solid Br₂.", "Our list of phases has no other structure of this formula, so none was compared.", "A partly filled 5f shell has several states in r²SCAN, and a calculation can end in one that is up to 0.1 eV per atom above the lowest, with another gap and another ranking of the magnetic orders. An order of the 5f electrons can distort a crystal far more here than it really does: in our tests it strained a cubic one by 3.5%.", "The moments on plutonium are the spins alone, without the orbital moment, which opposes the spin and is usually as large or larger. The real moments on plutonium, and their order, may be quite different, or they may vanish. With five 5f electrons plutonium's real moment is about 1 μB at most, and with six it is zero, so a larger spin here doesn't mean a larger real moment.", "Plutonium has no stable isotope, so this crystal is radioactive.", "With spin–orbit coupling a gap in r²SCAN+rVV10 is usually too narrow, so it needn't be nearer the real one than the gap without.", "r²SCAN+rVV10 can choose the wrong magnetic order, or give one to a crystal that really has none."], "caution": "Some of these results are doubtful; see the notes after them.", "values": {"formation_energy_eV_per_atom": -1.443, "energy_above_hull_meV_per_atom": 64, "cohesive_energy_eV_per_atom": 3.31, "band_gap_eV": 1.01, "gap_is_direct": false, "least_direct_gap_eV": 1.02, "density_g_per_cm3": 4.88, "volume_Å3_per_atom": 36.95, "magnetic_order": "ferromagnetic", "kind_of_order_is_decided_in_this_method": false, "net_moment_μB_per_formula_unit": 5.0, "formation_energy_with_spin_orbit_eV_per_atom": -1.425, "band_gap_with_spin_orbit_eV": 0.87, "dimensions_of_bonding": 3, "is_polar": true, "nearest_neighbours_Å": {"Pu–Br": 2.86, "In–Br": 3.0, "Cs–Br": 3.46}, "neighbours": {"Cs": "9 Br at 3.46 to 4.40 Å and 5 In at 4.43 to 4.60 Å", "In1": "5 Br (4 at 3.05 to 3.18 and 1 at 3.57 Å) [1 more Br at 3.77 Å]", "In2": "6 Br at 3.00 to 3.59 Å", "Pu": "6 Br at 2.86 to 2.92 Å [PuBr₆ octahedron, angles 76 to 114°]", "Br1": "1 Pu at 2.86 Å, 2 In at 3.05 and 3.57 Å and 1 Cs at 3.46 Å", "Br2 and Br5": "1 Pu at 2.87 to 2.89 Å, 2 In at 3.07 to 3.41 Å and 1 Cs at 3.50 to 3.65 Å", "Br3": "1 Pu at 2.90 Å, 1 In at 3.05 Å and 2 Cs at 3.97 and 4.40 Å", "Br4 and Br6": "1 Pu at 2.89 to 2.92 Å, 2 In (1 at 3.00 to 3.13 and 1 at 3.57 to 3.59 Å) and 2 Cs (1 at 3.63 to 3.78 and 1 at 4.10 to 4.35 Å)"}, "lowest_mixture_of_other_formulas": [{"formula": "InBr", "space_group": "Cmcm", "share_of_atoms": 0.4, "formation_energy_eV_per_atom": -0.741, "structure_is_from": "the Materials Project"}, {"formula": "CsPu2Br7", "space_group": "Pnma", "share_of_atoms": 0.4, "formation_energy_eV_per_atom": -1.999, "structure_is_by_analogy": true}, {"formula": "Cs3PuBr6", "space_group": "P2_1/c", "share_of_atoms": 0.2, "formation_energy_eV_per_atom": -2.055, "structure_is_by_analogy": true}], "energy_above_that_mixture_meV_per_atom": 64}, "structure": {"cell": {"a": 7.325, "b": 7.396, "c": 8.649, "alpha": 66.55, "beta": 69.25, "gamma": 61.39}, "sites": [["Cs", "1a", 0, 0, 0], ["In", "1a", 0.286, 0.2655, 0.2074], ["In", "1a", 0.8633, 0.6849, 0.7234], ["Pu", "1a", 0.6087, 0.3555, 0.5168], ["Br", "1a", 0.0372, 0.1137, 0.5638], ["Br", "1a", 0.2414, 0.5963, 0.3628], ["Br", "1a", 0.4898, 0.578, 0.7699], ["Br", "1a", 0.5034, 0.0588, 0.8428], ["Br", "1a", 0.6674, 0.0063, 0.4064], ["Br", "1a", 0.8095, 0.5482, 0.1803]], "relaxed_in": "r²SCAN+rVV10", "before_relaxation": {"source": "a calculated one from the Alexandria database", "space_group": "R3", "cell": {"a": 8.26, "c": 21.985}, "sites": [["Cs", "3a", 0, 0, 0], ["In", "3a", 0, 0, 0.1997], ["In", "3a", 0, 0, 0.7138], ["Pu", "3a", 0, 0, 0.5175], ["Br", "9b", 0.0511, 0.3633, 0.1136], ["Br", "9b", 0.0873, 0.7086, 0.2702]]}}, "notes_on_the_results": {"notes": ["The crystal's relaxation began in space group R3 with 10 atoms in the primitive cell, and didn't keep that symmetry.", "Through its 5 Br, In1 shares edges with 2 Pu, and corners with 5 In (In–Br–In 99 to 152°) and 1 Pu. Through its 6 Br, In2 shares a face with 1 Pu, and corners with 5 In (In–Br–In 99 to 152°) and 3 Pu. Through its 6 Br, Pu shares a face with 1 In, edges with 2 In, and corners with 4 In. That count leaves out Cs.", "The magnetic order is undecided, since the lowest states are too close to rank with confidence.", "The band gap is indirect, from the zone-boundary point k = (0, 0, 0.5) to the zone-boundary point k = (0.5, 0.5, 0.5). Both edges of the gap belong to the majority spin. The least direct gap within one spin lies at the zone-boundary point k = (0.5, 0, 0.5). r²SCAN puts the filled 5f levels of plutonium too high and the empty ones too low, so the real gap may be much wider than r²SCAN's, as it was by 1.5 to 2 eV in our tests of three dioxides. Here k is in the reciprocal axes of the conventional cell."]}, "run_times": {"relaxation_and_ground_state": ["The learned potential PET-OMat, first guess at the structure, which DFT may not use (10 atoms): 8 s on 4 vCPUs (Intel Xeon).", "r²SCAN+rVV10 single point, 3 runs (10 atoms, spin-polarised): from 73 s (3×3×3 k-mesh, light settings) to 3.1 min (3×3×3 k-mesh) on 4 vCPUs (Intel Xeon), summing to 6.3 min.", "r²SCAN+rVV10 single point, 14 runs (spin-polarised): from 27 s (10 atoms, 4×4×4 k-mesh, light settings) to 4.0 min (10 atoms, 100 k-points) on 16 vCPUs (Intel Xeon), summing to 24 min.", "r²SCAN+rVV10 relaxation, 8 runs (spin-polarised): from 73 s (10 atoms, 128 k-points, 2 steps) to 16 min (20 atoms, 18 k-points, 9 steps) on 16 vCPUs, summing to 48 min.", "r²SCAN+rVV10 relaxation, unconverged, 2 runs (20 atoms, spin-polarised, 30 steps): 62 min (24 k-points) and 1.8 h (12 k-points) on 16 vCPUs (Intel Xeon).", "r²SCAN+rVV10 relaxation, with its SCF unconverged (20 atoms, 12 k-points, spin-polarised): 5.3 min on 16 vCPUs (Intel Xeon).", "r²SCAN+rVV10 single point with band energies, 3 runs (10 atoms, spin-polarised): from 2.0 min (3×3×3 k-mesh, bands at 19 k-points) to 4.8 min (100 k-points, bands at 82 k-points) on 16 vCPUs (Intel Xeon), summing to 10 min.", "r²SCAN+rVV10+SOC single point with band energies, 2 runs (10 atoms, 3×3×3 k-mesh): 8.8 min (bands at 19 k-points) and 27 min (with a search for the band edges over many further k-points) on 16 vCPUs (Intel Xeon).", "Together these used 78 vCPU-hours."]}}